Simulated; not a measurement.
{"formula": "Ba5V3O12F", "space_group": "P6_3/m", "property": "point defect", "of": {"defect": "La on Ba's site", "site": ["Ba", "4f", "1/3", "2/3", 0.0006]}, "method": {"name": "HSE06 supercell at one k-point, with the atoms held where r²SCAN left them after a search in PBEsol, and corrected for its size", "program": "VASP 6.6.1, with our DFT code for the band gap and the permittivities, and pydefect 0.10.1 for the correction"}, "notes": ["Charges from +1 to −1 were calculated, in a supercell of 84 atoms whose images lie 10.4 Å apart. There, at one mean-value k-point, away from Γ, VASP relaxed eleven defect structures with PBEsol, and then, with r²SCAN, the best at each charge that the defect held. A relaxation stops, often at its first step in the second functional, once it is predicted to gain under 4 meV more in the first or 8 meV in the second, and that gain is counted. One that runs out of steps may have up to 50 meV left. The size correction (after Kumagai and Oba) uses a static permittivity of 10.0 to 10.6 by axis. Of two sites it is on the one that is lowest at a charge of +1, by 0.07 eV in PBEsol. Its other charges were started only there, and on another site its levels may differ.", "The remaining notes are on the crystal's structure and ground state.", "In our tests on thirteen oxides of pentavalent V, the gap in r²SCAN was from 13% narrower than the measured one to 30% wider, and more often wider."], "caution": "Some of these results are doubtful; see the notes after them.", "values": {"stable_charges": null, "transition_levels": null}, "structure": {"cell": {"a": 10.448, "c": 7.871}, "sites": [["Ba", "4f", "1/3", "2/3", 0.0006], ["Ba", "6h", 0.0151, 0.2552, 0.25], ["V", "6h", 0.4015, 0.3677, 0.25], ["O", "6h", 0.1549, 0.6739, 0.25], ["O", "6h", 0.5339, 0.1249, 0.25], ["O", "12i", 0.0918, 0.3466, 0.5765], ["F", "2a", 0, 0, 0.25]], "relaxed_in": "r²SCAN", "starting_structure": "a calculated one from the Materials Cloud three-dimensional crystals database, as copied in the data set Massive Atomic Diversity"}, "ground_state": {"method": "r²SCAN", "program": "our DFT code", "energy_above_hull_meV_per_atom": 0, "magnetic_order": "none"}, "notes_on_the_results": {"notes": ["VASP then ran HSE06 on three of the defect's structures and on the perfect cell, with the atoms held. Those are the states that were stable in r²SCAN or might become so, with any other spin that lay lowest in PBEsol but that neither of the two could hold, and the hybrid hasn't tested any other charge. The valence-band top is the perfect cell's highest level, moved by r²SCAN's step from its k-point to the true top, and the gap of 5.7 eV is HSE06's by our DFT code.", "Its levels in HSE06 aren't settled, since not every run finished soundly.", "Counting from the valence-band top, the study from r²SCAN's energies, in the same gap, has (+1/0) at 4.78 eV; (0/−1) at 5.22 eV. Not all of that study's levels are settled.", "These further numbers aren't settled. By HSE06's own states, at +1 and 0, (+1/0) lies 0.60 eV below the conduction-band bottom."], "on_the_method": {"known_error": "Twenty donors' levels were 0.13 eV from measured ones on average, but the eight deeper than 0.1 eV were 0.3 off and the worst 1.2."}}, "run_times": {"this_property": ["Our DFT code, r²SCAN single point (42 atoms, 3×3×3 k-mesh): 34 s on 4 vCPUs (Intel Xeon).", "Our DFT code, HSE06 single point with band energies (42 atoms, 12 k-points, bands at 2 k-points): 5.6 min on 16 vCPUs (Intel Xeon).", "Our DFT code, r²SCAN single point with band energies (42 atoms, 36 k-points, bands at 4 k-points): 8 s on 16 vCPUs (AMD EPYC).", "Our DFT code, r²SCAN DFPT Γ-point phonons, permittivity and Born charges with their ground state (42 atoms, 3×3×3 k-mesh, further k-points of its own for the field's response): 3.0 min on 16 vCPUs (AMD EPYC).", "pydefect, finite-size charge corrections, 12 runs: 2 to 4 s each on 4 vCPUs, summing to 29 s.", "Its runs, timed or not, include those on the perfect crystal, and the semilocal search for the defect's structures."]}}